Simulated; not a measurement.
{"formula": "ScNi2Sb2", "space_group": "P4/nmm", "property": "optical response and colour of a metal", "method": {"name": "r²SCAN", "program": "dft", "known_error": "In our tests on 21 metals, its reflectance near 633 nm missed the measured one by 4 percentage points in the median, but by 19 to 28 in copper, TiN and AuAl₂, and in an earlier test by 38 in VN."}, "notes": ["The spectrum is that of independent particles, without local fields or spin–orbit coupling. The free electrons' damping isn't calculated, but taken as 0.1 eV. The transitions between bands are smeared by 0.1 eV, and their lifetimes, which would smooth peaks and dips, are left out.", "A reflectance is a flat surface's at normal incidence, and the colour is that of its mirror reflection in daylight. They and ε are means over polarisations. The film is free-standing and has that mean ε, and the sunlight is AM1.5G. The sphere is far smaller than the wavelength, and a value for a range is a mean over photon energy.", "The lowest plasmon is taken as the first energy at which ε₁ rises through zero with an ε₂ under 2, or under 5 if that zero is sharp. The strongest peak of energy loss can lie far higher. Over 8 eV ε₁ often grazes zero, so the plasmon can be many eV wide, and another zero could have counted. Its energy hasn't been tested against measurement."], "caution": "The crystal's structure or ground state is in some doubt; see the notes after the results.", "values": {"unscreened_plasma_energy_of_free_electrons_eV": 3.28, "least_unscreened_plasma_energy_over_polarisations_eV": 3.01, "polarisation_of_plasmon_and_onset": "across c", "lowest_plasmon_eV": 16.22, "interband_onset_eV": null, "reflectance_percent": {"450 nm": 43, "550 nm": 50, "633 nm": 52, "650 nm": 53}, "permittivity_at_633_nm": {"ε1": -0.92, "ε2": 18}, "interband_ε2": {"0.5 eV": 42, "0.75 eV": 25, "1 eV": 29, "1.25 eV": 27, "1.5 eV": 28, "2 eV": 17, "3 eV": 11, "5 eV": 8.4}, "plasmonic_quality_−ε1/ε2_at_633_nm": 0.05, "colour_CIELAB": {"L*": 76, "a*": -1, "b*": 6, "C*": 7}, "sunlight_absorbed_by_an_opaque_piece_percent": 46, "daylight_through_a_10_nm_film_percent": 28, "width_of_hyperbolic_range_eV": 0.0, "absorption_of_a_small_sphere_in_water_um2_per_um3": {"400 to 700 nm": 17, "700 to 1350 nm": 5.1}, "mean_interband_ε2_from_800_to_2500_nm": 29}, "structure": {"origin_choice": 2, "cell": {"a": 4.243, "c": 10.39}, "sites": [["Sc", "2c", 0.25, 0.25, 0.1975], ["Ni", "2a", 0.75, 0.25, 0], ["Ni", "2c", 0.25, 0.25, 0.6339], ["Sb", "2b", 0.75, 0.25, 0.5], ["Sb", "2c", 0.25, 0.25, 0.8679]], "relaxed_in": "r²SCAN", "starting_structure": "a guess, made by putting other elements into a known structure and scaling its cell"}, "ground_state": {"method": "r²SCAN", "program": "dft", "energy_above_hull_meV_per_atom": 281, "magnetic_order": "none"}, "notes_on_the_results": {"notes": ["The DFT code found the electrons' ground state again for the spectrum, with its own PAW datasets, at the structure that an earlier build had relaxed. The spectrum's ε₁ includes, at each photon energy, the part from the empty bands above those that are summed, and from the atoms' cores where their datasets allow that.", "The free electrons' plasma energy is 3.28 eV (3.4 across c and 3.0 along c). The plasmon is given for light polarised across c, where the crystal conducts best. That polarisation's ε₁ first rises through zero at 0.82 eV, but with an ε₂ of 29 that is too damped to count as a plasmon. The lowest zero that is sharp, or has little loss, is the plasmon at 16.22 eV.", "For light polarised across c, the ε₂ of the transitions between bands is already over 1 at 0.3 eV, the lowest energy that is looked at, so no onset is given. A clear window, in which it stays under 1 just above the plasmon, is looked for only where the plasmon lies under 5 eV.", "At 633 nm, by axis, ε is −2.2 + 19i across c and 1.6 + 15i along c. Depending on the polarisation, it reflects 55% across c and 47% along c, a contrast of 9 points by the unrounded values.", "The absorption of a small sphere of it in water has no strong, clear peak between 0.5 and 5 eV, but rises to 58 μm² per μm³ by 5 eV. The sphere's plasmon needs ε₁ near −3.5 and a small ε₂.", "From 1.79 eV to 2.51 eV, ε₁ is negative for one polarisation and positive for another, and that is the widest of several such stretches. But to count as hyperbolic it has to be larger in size than ε₂ in both, and no such range is 0.05 eV wide. Within that stretch it comes nearest at 2.00 eV, where ε is −2.2 + 19i across c and 2.0 + 14i along c.", "The remaining notes are on the crystal's structure and ground state.", "The crystal's relaxation moved far from the starting structure."]}, "run_times": {"this_property": ["r²SCAN single point with independent-particle optics (10 atoms, 294 k-points, 86 empty bands, k·p interpolation between 147 of the k-points): 46 s on 16 vCPUs (Intel Xeon)."]}}